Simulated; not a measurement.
{"material": "monolayer SnS₂ on Ru(11-20)", "family": "contacts to monolayer semiconductors", "design": {"channel": "SnS2", "contact": "Ru", "face": "(11-20)"}, "system": "monolayer SnS₂ on Ru(11-20)", "channel": "SnS₂", "contact": "Ru", "contact_structure": "hcp", "contact_face": "(11-20)", "method": "One unstrained sheet on a slab of the contact, relaxed in r²SCAN+rVV10 by our DFT code, with 0.1 eV of Gaussian smearing, from a structure that the learned potential PET-MAD had chosen and relaxed. The free sheet's HSE06 band edges, with spin–orbit shifts from r²SCAN in VASP, are placed by the electrostatic potential at the sheet's innermost atoms. The values are the cells' weighted mean.", "check_against_measurements": {"summary": "Against published spectra of 18 monolayers on clean conductors (such as those of Bruix et al.), hole barriers were 0.20 eV off (root mean square, and 0.64 at worst), and the change from one channel to another 0.13 eV off, while three monolayer transistors' electron barriers (Xing et al. and Liu et al.) were 0.16 to 0.63 eV under the calculated ones. The change from one contact to another is much less sure: in those spectra it was 0.23 eV off, no better than predicting no change (0.20), and in devices, mostly of thicker flakes that were calculated as one sheet, it was 0.34 eV off against 0.42, a gain that rests on one laboratory's series, with only 5 of 14 large calculated changes measured at half their size or more. One more measured contact gave no result, as its relaxation didn't settle. A later comparison, with one spectrum each of MoSSe, WSSe, PtTe₂, phosphorene, arsenene and PbI₂ (such as that of Sakano et al.), was worse: their hole barriers were 0.38 eV off (0.73 for phosphorene), and a change of channel 0.41 eV, against 0.73 for predicting none. Beyond those, only the dichalcogenides of Mo and W, PtSe₂, InSe and GaSe were compared. The other properties, the metallic compounds and most of the other contacts weren't.", "properties": {"electron barrier": {"bar": "missed, with an error of 0.23 eV in a change of contact in spectra, against 0.20 for predicting no change, though it met the bar in devices and, over all the spectra, for a change of channel", "least_change_taken_as_resolved": "0.45 eV"}, "hole barrier": {"bar": "missed, with an error of 0.23 eV in a change of contact in spectra, against 0.20 for predicting no change, though it met the bar in devices and, over all the spectra, for a change of channel", "least_change_taken_as_resolved": "0.45 eV"}}, "failed": {"a barrier's change between two contacts, against spectra": "an error in a change of 0.23 eV, against a bar of 0.40 and 0.20 for predicting no change, though it beat that against devices"}}, "limits": "This is an ideal, clean and static contact to an undoped sheet, unlike a metal that is evaporated straight onto one. The free sheet's edges are moved rigidly, which leaves out the contact's screening of the gap and the mixing of their states. Barriers read from transistors can be far lower. Only pure Fe, Co and Ni have spin, and no charge density wave is looked for, though a contact's free top layer can relax into one. The sheet can shift one thin slab's work function by up to about 0.3 eV.", "caution": "Some of these results are doubtful; see the notes after them.", "definitions": "The electron barrier is the sheet's conduction edge less the Fermi level, and the hole barrier the Fermi level less its valence edge. The spacing is between the two facing planes of atoms. The work of separation parts the two without letting either relax.", "free_sheet": {"structure": "1T", "lattice_A": [3.655, 3.655], "ionisation_energy_eV": 7.399, "electron_affinity_eV": 4.935}, "values": {"electron_barrier_eV": 0.617, "hole_barrier_eV": 1.847, "work_function_of_slab_underside_eV": 4.445, "vacuum_level_change_on_adding_sheet_eV": 1.206, "rigid_work_of_separation_J_per_m2": 7.058, "spacing_between_outer_planes_A": 1.24}, "cells": [{"contact_thickness": "6 planes", "contact_strains": [0.0083, -0.0095], "area_A2": 138.85, "weight": 0.5, "values": {"electron_barrier_eV": 0.618, "hole_barrier_eV": 1.845, "work_function_of_slab_underside_eV": 4.439, "vacuum_level_change_on_adding_sheet_eV": 1.212, "rigid_work_of_separation_J_per_m2": 7.06, "spacing_between_outer_planes_A": 1.24}, "largest_force_eV_per_A": 0.015, "structure_from_learned_potential": {"cell_A": [[-1.828, 9.496, 0.0], [-14.621, 0.0, 0.0], [0.0, 0.0, 26.786]], "symbols": ["Sn", "S", "S", "Sn", "S", "S", "Sn", "S", "S", "Sn", "S", "S", "Sn", "S", "S", "Sn", "S", "S", "Sn", "S", "S", "Sn", "S", "S", "Sn", "S", "S", "Sn", "S", "S", "Sn", "S", "S", "Sn", "S", "S", "Ru", "Ru", "Ru", "Ru", "Ru", "Ru", "Ru", "Ru", "Ru", "Ru", "Ru", "Ru", "Ru", "Ru", "Ru", "Ru", "Ru", "Ru", "Ru", "Ru", "Ru", "Ru", "Ru", "Ru", "Ru", "Ru", "Ru", "Ru", "Ru", "Ru", "Ru", "Ru", "Ru", "Ru", "Ru", "Ru", "Ru", "Ru", "Ru", "Ru", "Ru", "Ru", "Ru", "Ru", "Ru", "Ru", "Ru", "Ru", "Ru", "Ru", "Ru", "Ru", "Ru", "Ru", "Ru", "Ru", "Ru", "Ru", "Ru", "Ru", "Ru", "Ru", "Ru", "Ru", "Ru", "Ru", "Ru", "Ru", "Ru", "Ru", "Ru", "Ru", "Ru", "Ru", "Ru", "Ru", "Ru", "Ru", "Ru", "Ru", "Ru", "Ru", "Ru", "Ru"], "positions_A": [[-12.436, 0.403, 18.176], [-12.624, 2.591, 19.494], [-10.231, 1.191, 14.6], [-14.186, 3.586, 17.671], [-14.417, 5.688, 19.117], [-12.275, 4.891, 15.461], [-15.944, 6.968, 17.491], [-16.283, 8.792, 19.304], [-14.276, 8.548, 14.592], [-8.946, 0.419, 18.3], [-8.785, 2.577, 19.691], [-6.621, 1.873, 14.594], [-10.655, 3.483, 18.098], [-10.699, 5.679, 19.409], [-8.796, 4.845, 14.644], [-12.457, 6.923, 17.992], [-12.557, 8.841, 19.786], [-10.027, 7.669, 14.617], [-5.495, 0.393, 17.523], [-5.191, 2.572, 18.979], [-3.171, 1.771, 15.416], [-7.316, 3.375, 17.721], [-6.958, 5.684, 18.821], [-4.919, 4.818, 15.237], [-9.053, 6.802, 17.782], [-8.739, 8.784, 19.406], [-6.702, 7.863, 15.386], [-1.303, 0.366, 17.372], [-1.669, 2.518, 18.78], [0.148, 2.065, 14.624], [-3.539, 3.442, 17.366], [-3.383, 5.708, 18.458], [-1.104, 4.869, 14.664], [-5.356, 6.638, 17.183], [-5.191, 8.788, 18.506], [-3.291, 7.829, 14.62], [-0.017, -0.042, 13.573], [-4.478, 1.388, 13.595], [-8.847, 2.752, 13.571], [-13.334, 4.059, 13.648], [-3.246, 5.471, 13.722], [-7.593, 6.755, 13.609], [-12.066, 8.226, 13.638], [-15.632, 6.963, 13.557], [-5.395, 8.371, 13.586], [-8.03, 0.258, 13.568], [-12.43, 1.492, 13.636], [-2.267, 2.943, 13.626], [-6.609, 4.259, 13.717], [-11.151, 5.664, 13.658], [-14.25, 8.791, 12.239], [-2.217, 0.671, 12.26], [-6.625, 2.057, 12.245], [-11.124, 3.389, 12.305], [-0.895, 4.736, 12.257], [-5.391, 6.083, 12.273], [-9.773, 7.475, 12.277], [-13.373, 6.334, 12.296], [-3.254, 7.67, 12.245], [-7.653, 9.056, 12.263], [-10.246, 0.934, 12.248], [-14.718, 2.245, 12.274], [-4.477, 3.644, 12.271], [-8.984, 4.978, 12.258], [-12.01, 8.14, 10.939], [0.0, 0.0, 10.939], [-4.438, 1.357, 10.939], [-8.877, 2.713, 10.939], [-13.315, 4.07, 10.939], [-3.133, 5.427, 10.939], [-7.572, 6.783, 10.939], [-11.183, 5.653, 10.939], [-15.622, 7.009, 10.939], [-5.439, 8.366, 10.939], [-8.05, 0.226, 10.939], [-12.489, 1.583, 10.939], [-2.306, 2.939, 10.939], [-6.745, 4.296, 10.939], [-9.791, 7.462, 9.579], [-14.229, 8.818, 9.579], [-2.219, 0.678, 9.579], [-6.658, 2.035, 9.579], [-11.096, 3.392, 9.579], [-0.914, 4.748, 9.579], [-5.352, 6.105, 9.579], [-8.964, 4.974, 9.579], [-13.402, 6.331, 9.579], [-3.22, 7.688, 9.579], [-7.658, 9.044, 9.579], [-10.269, 0.904, 9.579], [-14.708, 2.261, 9.579], [-4.526, 3.618, 9.579], [-7.572, 6.783, 8.238], [-12.01, 8.14, 8.238], [0.0, 0.0, 8.238], [-4.438, 1.357, 8.238], [-8.877, 2.713, 8.238], [-13.315, 4.07, 8.238], [-3.133, 5.427, 8.238], [-6.745, 4.296, 8.238], [-11.183, 5.653, 8.238], [-15.622, 7.009, 8.238], [-5.439, 8.366, 8.238], [-8.05, 0.226, 8.238], [-12.489, 1.583, 8.238], [-2.306, 2.939, 8.238], [-5.352, 6.105, 7.0], [-9.791, 7.462, 7.0], [-14.229, 8.818, 7.0], [-2.219, 0.678, 7.0], [-6.658, 2.035, 7.0], [-11.096, 3.392, 7.0], [-0.914, 4.748, 7.0], [-4.526, 3.618, 7.0], [-8.964, 4.974, 7.0], [-13.402, 6.331, 7.0], [-3.22, 7.688, 7.0], [-7.658, 9.044, 7.0], [-10.269, 0.904, 7.0], [-14.708, 2.261, 7.0]]}, "structure_after_dft": {"cell_A": [[-1.828, 9.496, 0.0], [-14.621, 0.0, 0.0], [0.0, 0.0, 26.786]], "symbols": ["Sn", "S", "S", "Sn", "S", "S", "Sn", "S", "S", "Sn", "S", "S", "Sn", "S", "S", "Sn", "S", "S", "Sn", "S", "S", "Sn", "S", "S", "Sn", "S", "S", "Sn", "S", "S", "Sn", "S", "S", "Sn", "S", "S", "Ru", "Ru", "Ru", "Ru", "Ru", "Ru", "Ru", "Ru", "Ru", "Ru", "Ru", "Ru", "Ru", "Ru", "Ru", "Ru", "Ru", "Ru", "Ru", "Ru", "Ru", "Ru", "Ru", "Ru", "Ru", "Ru", "Ru", "Ru", "Ru", "Ru", "Ru", "Ru", "Ru", "Ru", "Ru", "Ru", "Ru", "Ru", "Ru", "Ru", "Ru", "Ru", "Ru", "Ru", "Ru", "Ru", "Ru", "Ru", "Ru", "Ru", "Ru", "Ru", "Ru", "Ru", "Ru", "Ru", "Ru", "Ru", "Ru", "Ru", "Ru", "Ru", "Ru", "Ru", "Ru", "Ru", "Ru", "Ru", "Ru", "Ru", "Ru", "Ru", "Ru", "Ru", "Ru", "Ru", "Ru", "Ru", "Ru", "Ru", "Ru", "Ru", "Ru", "Ru"], "positions_A": [[-12.435, 0.445, 18.071], [-12.596, 2.616, 19.417], [-10.259, 1.178, 14.62], [-14.228, 3.613, 17.666], [-14.389, 5.71, 19.135], [-12.292, 4.903, 15.477], [-15.915, 6.956, 17.482], [-16.237, 8.813, 19.256], [-14.26, 8.565, 14.6], [-8.937, 0.447, 18.144], [-8.794, 2.584, 19.568], [-6.607, 1.846, 14.614], [-10.654, 3.508, 17.969], [-10.695, 5.683, 19.331], [-8.796, 4.824, 14.657], [-12.468, 6.94, 17.935], [-12.536, 8.899, 19.674], [-9.977, 7.651, 14.616], [-5.456, 0.46, 17.521], [-5.195, 2.64, 18.988], [-3.185, 1.744, 15.463], [-7.28, 3.44, 17.665], [-6.937, 5.738, 18.795], [-4.907, 4.826, 15.244], [-9.035, 6.814, 17.724], [-8.767, 8.815, 19.324], [-6.719, 7.903, 15.42], [-1.296, 0.39, 17.373], [-1.67, 2.518, 18.8], [0.091, 2.093, 14.618], [-3.529, 3.482, 17.364], [-3.358, 5.738, 18.485], [-1.149, 4.894, 14.694], [-5.302, 6.686, 17.162], [-5.169, 8.828, 18.524], [-3.319, 7.809, 14.65], [-0.045, -0.05, 13.617], [-4.493, 1.425, 13.637], [-8.883, 2.736, 13.599], [-13.318, 4.039, 13.664], [-3.233, 5.493, 13.722], [-7.599, 6.767, 13.641], [-12.074, 8.223, 13.67], [-15.62, 6.98, 13.59], [-5.384, 8.35, 13.623], [-8.02, 0.26, 13.596], [-12.436, 1.49, 13.654], [-2.25, 2.911, 13.664], [-6.632, 4.224, 13.733], [-11.152, 5.681, 13.679], [-14.227, 8.778, 12.241], [-2.226, 0.66, 12.266], [-6.625, 2.04, 12.24], [-11.121, 3.389, 12.308], [-0.893, 4.735, 12.295], [-5.384, 6.079, 12.278], [-9.767, 7.462, 12.28], [-13.382, 6.332, 12.303], [-3.268, 7.684, 12.239], [-7.649, 9.067, 12.271], [-10.278, 0.938, 12.25], [-14.732, 2.252, 12.276], [-4.49, 3.649, 12.27], [-8.987, 4.974, 12.281], [-12.01, 8.14, 10.963], [0.0, 0.0, 10.963], [-4.438, 1.357, 10.963], [-8.877, 2.713, 10.963], [-13.315, 4.07, 10.963], [-3.133, 5.427, 10.963], [-7.572, 6.783, 10.963], [-11.183, 5.653, 10.963], [-15.622, 7.009, 10.963], [-5.439, 8.366, 10.963], [-8.05, 0.226, 10.963], [-12.489, 1.583, 10.963], [-2.306, 2.939, 10.963], [-6.745, 4.296, 10.963], [-9.791, 7.462, 9.599], [-14.229, 8.818, 9.599], [-2.219, 0.678, 9.599], [-6.658, 2.035, 9.599], [-11.096, 3.392, 9.599], [-0.914, 4.748, 9.599], [-5.352, 6.105, 9.599], [-8.964, 4.974, 9.599], [-13.402, 6.331, 9.599], [-3.22, 7.688, 9.599], [-7.658, 9.044, 9.599], [-10.269, 0.904, 9.599], [-14.708, 2.261, 9.599], [-4.526, 3.618, 9.599], [-7.572, 6.783, 8.257], [-12.01, 8.14, 8.257], [0.0, 0.0, 8.257], [-4.438, 1.357, 8.257], [-8.877, 2.713, 8.257], [-13.315, 4.07, 8.257], [-3.133, 5.427, 8.257], [-6.745, 4.296, 8.257], [-11.183, 5.653, 8.257], [-15.622, 7.009, 8.257], [-5.439, 8.366, 8.257], [-8.05, 0.226, 8.257], [-12.489, 1.583, 8.257], [-2.306, 2.939, 8.257], [-5.352, 6.105, 6.997], [-9.791, 7.462, 6.997], [-14.229, 8.818, 6.997], [-2.219, 0.678, 6.997], [-6.658, 2.035, 6.997], [-11.096, 3.392, 6.997], [-0.914, 4.748, 6.997], [-4.526, 3.618, 6.997], [-8.964, 4.974, 6.997], [-13.402, 6.331, 6.997], [-3.22, 7.688, 6.997], [-7.658, 9.044, 6.997], [-10.269, 0.904, 6.997], [-14.708, 2.261, 6.997]]}}, {"contact_thickness": "7 planes", "contact_strains": [0.0083, -0.0095], "area_A2": 138.85, "weight": 0.5, "values": {"electron_barrier_eV": 0.616, "hole_barrier_eV": 1.848, "work_function_of_slab_underside_eV": 4.451, "vacuum_level_change_on_adding_sheet_eV": 1.2, "rigid_work_of_separation_J_per_m2": 7.056, "spacing_between_outer_planes_A": 1.24}, "largest_force_eV_per_A": 0.019, "structure_from_learned_potential": {"cell_A": [[-1.828, 9.496, 0.0], [-14.621, 0.0, 0.0], [0.0, 0.0, 28.144]], "symbols": ["Sn", "S", "S", "Sn", "S", "S", "Sn", "S", "S", "Sn", "S", "S", "Sn", "S", "S", "Sn", "S", "S", "Sn", "S", "S", "Sn", "S", "S", "Sn", "S", "S", "Sn", "S", "S", "Sn", "S", "S", "Sn", "S", "S", "Ru", "Ru", "Ru", "Ru", "Ru", "Ru", "Ru", "Ru", "Ru", "Ru", "Ru", "Ru", "Ru", "Ru", "Ru", "Ru", "Ru", "Ru", "Ru", "Ru", "Ru", "Ru", "Ru", "Ru", "Ru", "Ru", "Ru", "Ru", "Ru", "Ru", "Ru", "Ru", "Ru", "Ru", "Ru", "Ru", "Ru", "Ru", "Ru", "Ru", "Ru", "Ru", "Ru", "Ru", "Ru", "Ru", "Ru", "Ru", "Ru", "Ru", "Ru", "Ru", "Ru", "Ru", "Ru", "Ru", "Ru", "Ru", "Ru", "Ru", "Ru", "Ru", "Ru", "Ru", "Ru", "Ru", "Ru", "Ru", "Ru", "Ru", "Ru", "Ru", "Ru", "Ru", "Ru", "Ru", "Ru", "Ru", "Ru", "Ru", "Ru", "Ru", "Ru", "Ru", "Ru", "Ru", "Ru", "Ru", "Ru", "Ru", "Ru", "Ru", "Ru", "Ru", "Ru", "Ru", "Ru", "Ru"], "positions_A": [[-12.443, 0.406, 19.536], [-12.63, 2.595, 20.854], [-10.232, 1.193, 15.955], [-14.191, 3.591, 19.03], [-14.422, 5.692, 20.478], [-12.275, 4.889, 16.82], [-15.952, 6.97, 18.854], [-16.29, 8.796, 20.665], [-14.276, 8.549, 15.949], [-8.95, 0.422, 19.66], [-8.791, 2.581, 21.051], [-6.617, 1.874, 15.949], [-10.661, 3.484, 19.457], [-10.705, 5.681, 20.766], [-8.8, 4.846, 15.998], [-12.464, 6.926, 19.35], [-12.562, 8.844, 21.144], [-10.024, 7.671, 15.971], [-5.503, 0.394, 18.88], [-5.198, 2.572, 20.34], [-3.177, 1.779, 16.775], [-7.322, 3.378, 19.081], [-6.966, 5.686, 20.182], [-4.918, 4.821, 16.604], [-9.06, 6.806, 19.141], [-8.745, 8.786, 20.767], [-6.698, 7.861, 16.742], [-1.309, 0.369, 18.729], [-1.674, 2.521, 20.14], [0.144, 2.064, 15.977], [-3.546, 3.445, 18.73], [-3.39, 5.71, 19.826], [-1.102, 4.869, 16.017], [-5.36, 6.641, 18.548], [-5.198, 8.793, 19.866], [-3.296, 7.833, 15.975], [-0.019, -0.044, 14.929], [-4.476, 1.392, 14.95], [-8.846, 2.755, 14.926], [-13.332, 4.064, 15.004], [-3.253, 5.471, 15.083], [-7.59, 6.756, 14.965], [-12.066, 8.228, 14.996], [-15.63, 6.96, 14.913], [-5.396, 8.369, 14.939], [-8.027, 0.259, 14.924], [-12.429, 1.492, 14.991], [-2.267, 2.941, 14.981], [-6.599, 4.26, 15.079], [-11.151, 5.66, 15.015], [-14.25, 8.792, 13.591], [-2.216, 0.671, 13.609], [-6.626, 2.058, 13.598], [-11.123, 3.389, 13.654], [-0.895, 4.736, 13.606], [-5.391, 6.082, 13.623], [-9.776, 7.476, 13.63], [-13.372, 6.334, 13.646], [-3.252, 7.669, 13.597], [-7.654, 9.056, 13.613], [-10.245, 0.934, 13.6], [-14.715, 2.246, 13.627], [-4.476, 3.645, 13.622], [-8.983, 4.978, 13.607], [-12.01, 8.14, 12.299], [0.0, 0.0, 12.299], [-4.438, 1.357, 12.299], [-8.877, 2.713, 12.299], [-13.315, 4.07, 12.299], [-3.133, 5.427, 12.299], [-7.572, 6.783, 12.299], [-11.183, 5.653, 12.299], [-15.622, 7.009, 12.299], [-5.439, 8.366, 12.299], [-8.05, 0.226, 12.299], [-12.489, 1.583, 12.299], [-2.306, 2.939, 12.299], [-6.745, 4.296, 12.299], [-9.791, 7.462, 10.937], [-14.229, 8.818, 10.937], [-2.219, 0.678, 10.937], [-6.658, 2.035, 10.937], [-11.096, 3.392, 10.937], [-0.914, 4.748, 10.937], [-5.352, 6.105, 10.937], [-8.964, 4.974, 10.937], [-13.402, 6.331, 10.937], [-3.22, 7.688, 10.937], [-7.658, 9.044, 10.937], [-10.269, 0.904, 10.937], [-14.708, 2.261, 10.937], [-4.526, 3.618, 10.937], [-7.572, 6.783, 9.577], [-12.01, 8.14, 9.577], [0.0, 0.0, 9.577], [-4.438, 1.357, 9.577], [-8.877, 2.713, 9.577], [-13.315, 4.07, 9.577], [-3.133, 5.427, 9.577], [-6.745, 4.296, 9.577], [-11.183, 5.653, 9.577], [-15.622, 7.009, 9.577], [-5.439, 8.366, 9.577], [-8.05, 0.226, 9.577], [-12.489, 1.583, 9.577], [-2.306, 2.939, 9.577], [-5.352, 6.105, 8.236], [-9.791, 7.462, 8.236], [-14.229, 8.818, 8.236], [-2.219, 0.678, 8.236], [-6.658, 2.035, 8.236], [-11.096, 3.392, 8.236], [-0.914, 4.748, 8.236], [-4.526, 3.618, 8.236], [-8.964, 4.974, 8.236], [-13.402, 6.331, 8.236], [-3.22, 7.688, 8.236], [-7.658, 9.044, 8.236], [-10.269, 0.904, 8.236], [-14.708, 2.261, 8.236], [-3.133, 5.427, 7.0], [-7.572, 6.783, 7.0], [-12.01, 8.14, 7.0], [0.0, 0.0, 7.0], [-4.438, 1.357, 7.0], [-8.877, 2.713, 7.0], [-13.315, 4.07, 7.0], [-2.306, 2.939, 7.0], [-6.745, 4.296, 7.0], [-11.183, 5.653, 7.0], [-15.622, 7.009, 7.0], [-5.439, 8.366, 7.0], [-8.05, 0.226, 7.0], [-12.489, 1.583, 7.0]]}, "structure_after_dft": {"cell_A": [[-1.828, 9.496, 0.0], [-14.621, 0.0, 0.0], [0.0, 0.0, 28.144]], "symbols": ["Sn", "S", "S", "Sn", "S", "S", "Sn", "S", "S", "Sn", "S", "S", "Sn", "S", "S", "Sn", "S", "S", "Sn", "S", "S", "Sn", "S", "S", "Sn", "S", "S", "Sn", "S", "S", "Sn", "S", "S", "Sn", "S", "S", "Ru", "Ru", "Ru", "Ru", "Ru", "Ru", "Ru", "Ru", "Ru", "Ru", "Ru", "Ru", "Ru", "Ru", "Ru", "Ru", "Ru", "Ru", "Ru", "Ru", "Ru", "Ru", "Ru", "Ru", "Ru", "Ru", "Ru", "Ru", "Ru", "Ru", "Ru", "Ru", "Ru", "Ru", "Ru", "Ru", "Ru", "Ru", "Ru", "Ru", "Ru", "Ru", "Ru", "Ru", "Ru", "Ru", "Ru", "Ru", "Ru", "Ru", "Ru", "Ru", "Ru", "Ru", "Ru", "Ru", "Ru", "Ru", "Ru", "Ru", "Ru", "Ru", "Ru", "Ru", "Ru", "Ru", "Ru", "Ru", "Ru", "Ru", "Ru", "Ru", "Ru", "Ru", "Ru", "Ru", "Ru", "Ru", "Ru", "Ru", "Ru", "Ru", "Ru", "Ru", "Ru", "Ru", "Ru", "Ru", "Ru", "Ru", "Ru", "Ru", "Ru", "Ru", "Ru", "Ru", "Ru", "Ru"], "positions_A": [[-12.437, 0.443, 19.426], [-12.599, 2.613, 20.771], [-10.26, 1.177, 15.974], [-14.229, 3.609, 19.015], [-14.39, 5.711, 20.477], [-12.296, 4.903, 16.831], [-15.917, 6.961, 18.83], [-16.24, 8.812, 20.61], [-14.257, 8.569, 15.949], [-8.937, 0.447, 19.498], [-8.797, 2.583, 20.923], [-6.601, 1.844, 15.966], [-10.658, 3.506, 19.324], [-10.7, 5.681, 20.684], [-8.805, 4.822, 16.011], [-12.466, 6.94, 19.282], [-12.537, 8.896, 21.024], [-9.957, 7.643, 15.963], [-5.46, 0.459, 18.872], [-5.198, 2.64, 20.343], [-3.188, 1.759, 16.82], [-7.282, 3.441, 19.02], [-6.938, 5.736, 20.155], [-4.909, 4.823, 16.6], [-9.035, 6.81, 19.078], [-8.768, 8.813, 20.677], [-6.716, 7.895, 16.778], [-1.297, 0.393, 18.725], [-1.671, 2.519, 20.157], [0.073, 2.108, 15.965], [-3.53, 3.484, 18.725], [-3.358, 5.739, 19.838], [-1.146, 4.902, 16.048], [-5.305, 6.682, 18.519], [-5.17, 8.83, 19.873], [-3.33, 7.807, 16.002], [-0.052, -0.044, 14.972], [-4.481, 1.425, 14.987], [-8.88, 2.737, 14.954], [-13.31, 4.032, 15.016], [-3.233, 5.492, 15.074], [-7.6, 6.768, 15.0], [-12.069, 8.23, 15.026], [-15.623, 6.983, 14.944], [-5.394, 8.345, 14.971], [-8.016, 0.257, 14.946], [-12.438, 1.483, 15.009], [-2.247, 2.911, 15.021], [-6.632, 4.227, 15.081], [-11.157, 5.685, 15.032], [-14.231, 8.776, 13.592], [-2.226, 0.662, 13.619], [-6.628, 2.04, 13.592], [-11.121, 3.389, 13.662], [-0.892, 4.74, 13.645], [-5.385, 6.081, 13.624], [-9.769, 7.464, 13.626], [-13.381, 6.331, 13.658], [-3.265, 7.684, 13.591], [-7.651, 9.067, 13.624], [-10.271, 0.942, 13.602], [-14.732, 2.249, 13.621], [-4.491, 3.648, 13.618], [-8.988, 4.971, 13.629], [-12.01, 8.14, 12.317], [0.0, 0.0, 12.317], [-4.438, 1.357, 12.317], [-8.877, 2.713, 12.317], [-13.315, 4.07, 12.317], [-3.133, 5.427, 12.317], [-7.572, 6.783, 12.317], [-11.183, 5.653, 12.317], [-15.622, 7.009, 12.317], [-5.439, 8.366, 12.317], [-8.05, 0.226, 12.317], [-12.489, 1.583, 12.317], [-2.306, 2.939, 12.317], [-6.745, 4.296, 12.317], [-9.791, 7.462, 10.957], [-14.229, 8.818, 10.957], [-2.219, 0.678, 10.957], [-6.658, 2.035, 10.957], [-11.096, 3.392, 10.957], [-0.914, 4.748, 10.957], [-5.352, 6.105, 10.957], [-8.964, 4.974, 10.957], [-13.402, 6.331, 10.957], [-3.22, 7.688, 10.957], [-7.658, 9.044, 10.957], [-10.269, 0.904, 10.957], [-14.708, 2.261, 10.957], [-4.526, 3.618, 10.957], [-7.572, 6.783, 9.594], [-12.01, 8.14, 9.594], [0.0, 0.0, 9.594], [-4.438, 1.357, 9.594], [-8.877, 2.713, 9.594], [-13.315, 4.07, 9.594], [-3.133, 5.427, 9.594], [-6.745, 4.296, 9.594], [-11.183, 5.653, 9.594], [-15.622, 7.009, 9.594], [-5.439, 8.366, 9.594], [-8.05, 0.226, 9.594], [-12.489, 1.583, 9.594], [-2.306, 2.939, 9.594], [-5.352, 6.105, 8.261], [-9.791, 7.462, 8.261], [-14.229, 8.818, 8.261], [-2.219, 0.678, 8.261], [-6.658, 2.035, 8.261], [-11.096, 3.392, 8.261], [-0.914, 4.748, 8.261], [-4.526, 3.618, 8.261], [-8.964, 4.974, 8.261], [-13.402, 6.331, 8.261], [-3.22, 7.688, 8.261], [-7.658, 9.044, 8.261], [-10.269, 0.904, 8.261], [-14.708, 2.261, 8.261], [-3.133, 5.427, 6.994], [-7.572, 6.783, 6.994], [-12.01, 8.14, 6.994], [0.0, 0.0, 6.994], [-4.438, 1.357, 6.994], [-8.877, 2.713, 6.994], [-13.315, 4.07, 6.994], [-2.306, 2.939, 6.994], [-6.745, 4.296, 6.994], [-11.183, 5.653, 6.994], [-15.622, 7.009, 6.994], [-5.439, 8.366, 6.994], [-8.05, 0.226, 6.994], [-12.489, 1.583, 6.994]]}}], "notes_on_the_results": {"notes": ["in the first cell, the atoms of the sheet's lowest plane lie from 0.95 to 1.83 Å over the contact's top plane, and the barriers are means over places that differ by up to 0.54 eV", "in the second cell, the atoms of the sheet's lowest plane lie from 0.95 to 1.83 Å over the contact's top plane, and the barriers are means over places that differ by up to 0.55 eV", "a bond in the sheet has changed by over 10%, so the barriers only say where the free sheet's edges would lie"]}, "run_times": ["starting structure from the learned potential PET-MAD, 2 runs (120 to 134 atoms): 159 to 255 s each on 16 vCPUs (AMD EPYC).", "r²SCAN+rVV10 relaxation in our DFT code, 2 runs (120 to 134 atoms): 671 to 902 s each on 60 vCPUs (Intel Xeon).", "r²SCAN+rVV10 single point in our DFT code, 2 runs (120 to 134 atoms): 168 to 227 s each on 60 vCPUs (Intel Xeon).", "r²SCAN+rVV10 single points on the whole and its two parts in our DFT code, 2 runs (120 to 134 atoms): 197 to 281 s each on 60 vCPUs (Intel Xeon)."]}